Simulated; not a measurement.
{"formula": "C25H25BrO5", "space_group": "P1", "property": "orbital make-up of the electronic states", "method": {"name": "r²SCAN+rVV10, with Löwdin's projections of the states", "program": "our DFT code", "known_error": "In our tests on 61 crystals, our DFT code and VASP agreed within 0.05 eV on a centre and 1 point on a share nine times in ten, but another choice of orbitals often changes a share by 10 to 60% of itself, and typically moves a centre by 0.1 eV, or by 0.3 for an early metal's d and 0.7 for a metal's p."}, "notes": ["Our DFT code projects the states on free atoms' orbitals, made orthogonal by Löwdin's method, and our own script averages over energy, so counts and shares are approximate.", "A shell's centre is the mean energy of the middle 80% of its filled states, over all its element's atoms, and its marks are the means around their 10% and 90% points. Its count includes its share of the bonds, so a formally empty shell has one too.", "Energies are from the valence-band top, and states are counted down to −12 eV. A shell may have gaps between its marks, so its centre is a mean and needn't be a level. Weight in a distant band can pull a mark far out, and the centre too.", "The shares of the highest filled and the lowest empty state are means over any states that are degenerate with them. Those within 0.3 eV can differ, since a flatter band nearby can outweigh that state.", "The rest of the states lies in shells that aren't named, such as most elements' outer s, or in no orbital, as between the atoms.", "These states are calculated without spin–orbit coupling, which would split Br 4p.", "The remaining notes are on the crystal's structure and ground state.", "In a crystal of molecules, the gap in r²SCAN+rVV10 was typically 35 to 45% narrower than by G₀W₀ in our tests."], "caution": "Some of these results are doubtful; see the notes after them.", "values": {"filled_shells": {"C 2p": {"electrons_per_atom": 2.8, "centre_eV": -4.4, "lower_mark_eV": -8.8, "upper_mark_eV": -0.9}, "H 1s": {"electrons_per_atom": 0.7, "centre_eV": -5.03, "lower_mark_eV": -10.4, "upper_mark_eV": -2.5}, "O 2p": {"electrons_per_atom": 4.5, "centre_eV": -3.47, "lower_mark_eV": -7.3, "upper_mark_eV": -0.5}, "Br 4p": {"electrons_per_atom": 5.0, "centre_eV": -2.01, "lower_mark_eV": -5.1, "upper_mark_eV": -0.4}}, "shares_within_0.3_eV_of_the_valence_band_top_percent": {"C 2p": 51, "O 2p": 31, "Br 4p": 14, "H 1s": 2, "the rest": 2}, "shares_within_0.3_eV_of_the_conduction_band_bottom_percent": {"C 2p": 74, "O 2p": 20, "H 1s": 1, "the rest": 5}, "shares_of_the_highest_filled_state_percent": {"C 2p": 68, "Br 4p": 25, "O 2p": 5, "H 1s": 1, "the rest": 1}, "shares_of_the_lowest_empty_state_percent": {"C 2p": 75, "O 2p": 19, "the rest": 6}}, "structure": {"cell": {"a": 6.301, "b": 9.679, "c": 9.964, "alpha": 69.32, "beta": 75.98, "gamma": 79.95}, "sites": [["C", "1a", 0, 0, 0], ["C", "1a", -0.0109, 0.7378, 0.8104], ["C", "1a", 0.0141, 0.5066, 0.7696], ["C", "1a", 0.0394, 0.8022, 0.2413], ["C", "1a", 0.0724, 0.9441, 0.8666], ["C", "1a", 0.1809, 0.6887, 0.8669], ["C", "1a", 0.2074, 0.0567, 0.7383], ["C", "1a", 0.2022, 0.4559, 0.8311], ["C", "1a", 0.2427, 0.8048, 0.907], ["C", "1a", 0.2551, 0.2697, 0.4269], ["C", "1a", 0.2889, 0.5473, 0.8799], ["C", "1a", 0.3224, 0.0297, 0.3742], ["C", "1a", 0.3545, 0.1093, 0.4733], ["C", "1a", 0.5942, 0.0913, 0.4855], ["C", "1a", 0.6275, 0.7136, 0.28], ["C", "1a", 0.6994, 0.8349, 0.1612], ["C", "1a", 0.7049, 0.1891, 0.8869], ["C", "1a", 0.7365, 0.4446, 0.1354], ["C", "1a", 0.7636, 0.638, 0.3785], ["C", "1a", 0.8455, 0.1404, 0.9784], ["C", "1a", 0.8611, 0.2277, 0.0722], ["C", "1a", 0.8975, 0.889, 0.8176], ["C", "1a", 0.9088, 0.8779, 0.1375], ["C", "1a", 0.9048, 0.6466, 0.7595], ["C", "1a", 0.9689, 0.6822, 0.3625], ["H", "1a", 0.0716, 0.6246, 0.4425], ["H", "1a", 0.0798, 0.2739, 0.4298], ["H", "1a", 0.1509, 0.0257, 0.0179], ["H", "1a", 0.1489, 0.0371, 0.3713], ["H", "1a", 0.1992, 0.8385, 0.226], ["H", "1a", 0.2786, 0.3285, 0.4966], ["H", "1a", 0.277, 0.3447, 0.8389], ["H", "1a", 0.3329, 0.3256, 0.3141], ["H", "1a", 0.3865, 0.9132, 0.4127], ["H", "1a", 0.4094, 0.081, 0.2627], ["H", "1a", 0.4359, 0.5113, 0.9264], ["H", "1a", 0.4672, 0.678, 0.2955], ["H", "1a", 0.6199, 0.1494, 0.5551], ["H", "1a", 0.5885, 0.8951, 0.0874], ["H", "1a", 0.6156, 0.539, 0.1048], ["H", "1a", 0.601, 0.2915, 0.8815], ["H", "1a", 0.65, 0.9735, 0.529], ["H", "1a", 0.6951, 0.1354, 0.3769], ["H", "1a", 0.6876, 0.1308, 0.8161], ["H", "1a", 0.7085, 0.3913, 0.2537], ["H", "1a", 0.7423, 0.8799, 0.896], ["H", "1a", 0.7566, 0.6825, 0.7141], ["H", "1a", 0.9023, 0.4792, 0.0966], ["H", "1a", 0.8622, 0.9629, 0.7124], ["H", "1a", 0.9518, 0.4333, 0.7307], ["O", "1a", 0.2237, 0.0261, 0.6162], ["O", "1a", 0.2947, 0.1522, 0.7509], ["O", "1a", 0.3985, 0.8002, 0.9609], ["O", "1a", 0.7084, 0.3444, 0.0645], ["O", "1a", 0.9995, 0.198, 0.1468], ["Br", "1a", 0.6587, 0.4722, 0.5393]], "relaxed_in": "r²SCAN+rVV10", "starting_structure": "a measured one from the Crystallography Open Database"}, "ground_state": {"method": "r²SCAN+rVV10", "program": "our DFT code", "energy_above_hull_meV_per_atom": 193, "magnetic_order": "none"}, "notes_on_the_results": {"notes": ["What a shell has below the lowest energy that is counted, as in the 2s bands of N, O and F, is left out, so its count can be short. That limit may run through a band here, so the marks and centres of H 1s may depend on it.", "The remaining notes are on the crystal's structure and ground state.", "Its volume ends 5% smaller than in the measured structure from which it began. The calculation leaves out thermal and zero-point expansion."]}, "run_times": {"this_property": ["Our DFT code, r²SCAN+rVV10 single point with density of states (56 atoms, 36 k-points, 324-point k-mesh for the density of states): 3.4 min on 16 vCPUs (AMD EPYC)."]}}